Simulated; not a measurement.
{"formula": "AgMoAsO6", "space_group": "P-31c", "property": "relaxed structure and formation energy", "method": {"name": "r²SCAN", "program": "dft", "known_error": "On oxides and halides in our tests, it missed measured formation enthalpies by 0.07 eV per atom and volumes by 1% on average. Its competing phases and elements may have used any of our builds. Put on one zero, their energies agreed within 0.13 meV per atom in nine of ten, but about one magnetic run in fifty ended in another state."}, "notes": ["A learned potential took the relaxation's first steps, and DFT finished it. No distortion of lower symmetry was looked for, except any that an order of spins or orbitals brings, so the crystal may be unstable against one.", "The hull is built from a list of measured and predicted phases of these elements, in the same method. Most of those were relaxed by a learned potential and then loosely by DFT, which in a few left the potential's cell as it was.", "In our tests the cohesive energies of 22 transition metals missed by 0.4 eV per atom on average, and a compound carries its elements' errors in proportion.", "The formation energy is relative to fcc Ag, bcc Mo, black As (not its usual form) and O₂ molecules.", "r²SCAN puts Cu's and Ag's filled d levels too high, so such a compound's gap is typically 0.8 to 1.5 eV too narrow, and can close."], "caution": "Some of these results are doubtful; see the notes after them.", "structure": {"cell": {"a": 5.046, "c": 10.106}, "sites": [["Ag", "2b", 0, 0, 0], ["Mo", "2c", "1/3", "2/3", 0.25], ["As", "2d", "2/3", "1/3", 0.25], ["O", "12i", 0.0126, 0.3906, 0.6471]], "relaxed_in": "r²SCAN", "before_relaxation": {"source": "a calculated one from the Alexandria database", "space_group": "P-31c", "cell": {"a": 5.13, "c": 10.399}, "sites": [["Ag", "2b", 0, 0, 0], ["Mo", "2c", "1/3", "2/3", 0.25], ["As", "2d", "2/3", "1/3", 0.25], ["O", "12i", 0.012, 0.3897, 0.6481]]}}, "values": {"formation_energy_eV_per_atom": -1.368, "energy_above_hull_meV_per_atom": 99, "cohesive_energy_eV_per_atom": 4.53, "band_gap_eV": 0.09, "gap_is_direct": false, "least_direct_gap_eV": 0.33, "density_g_per_cm3": 5.59, "volume_Å3_per_atom": 12.38, "magnetic_order": "none", "dimensions_of_bonding": 3, "is_polar": false, "nearest_neighbours_Å": {"As–O": 1.84, "Mo–O": 1.93, "Ag–O": 2.44}, "neighbours": {"Ag": "6 O at 2.44 Å [AgO₆ octahedron, angles 87 to 93°]", "Mo": "6 O at 1.93 Å [MoO₆ octahedron, angles 77 to 98°]", "As": "6 O at 1.84 Å [AsO₆ octahedron, angles 81 to 98°]", "O": "1 As at 1.84 Å, 1 Mo at 1.93 Å (As–O–Mo 101°) and 1 Ag at 2.44 Å"}, "shortest_distances_of_other_pairs_Å": {"Ag–Mo": 3.86}, "lowest_mixture_of_other_formulas": [{"formula": "AgAsO3", "space_group": "R-3", "share_of_atoms": 0.556, "formation_energy_eV_per_atom": -0.987, "structure_is_from": "the Materials Project"}, {"formula": "MoO3", "space_group": "P2_1/c", "share_of_atoms": 0.444, "formation_energy_eV_per_atom": -2.069, "structure_is_from": "the Materials Project"}], "energy_above_that_mixture_meV_per_atom": 99}, "notes_on_the_results": {"notes": ["With a gap as narrow as this crystal's, r²SCAN can put the wrong valley lowest, as it does in Ge.", "Through its 6 O, Ag shares corners with 6 Mo and 6 As. Through its 6 O, Mo shares edges with 3 As, and corners with 6 Ag. Through its 6 O, As shares edges with 3 Mo, and corners with 6 Ag.", "Another structure of this formula, one from the Materials Project in space group P2_12_12_1, lies 99 meV per atom below the crystal. That structure has a formation energy of −1.467 eV per atom and 13.6 Å³ per atom, and is listed with 36 atoms in its primitive cell. On its own mesh of k-points, that structure's gap is 2.2 eV in r²SCAN.", "The MoO₃ in the mixture lies 28 meV per atom below a measured form, which is in space group Pnma (COD 9014987).", "No lower state came from starting with parallel or opposed spins.", "The band gap is indirect, from M to Γ. The least direct gap lies at Γ."]}, "run_times": {"relaxation_and_ground_state": ["The learned potential PET-MAD, first guess at the structure, which DFT may not use (18 atoms): 19 s on 4 vCPUs (AMD EPYC).", "r²SCAN single point, 5 runs (18 atoms): from 17 s (48 k-points, spin-polarised) to 33 s (108 k-points, spin-polarised, light settings) on 4 vCPUs (Intel Xeon), summing to 2.0 min.", "r²SCAN single point, 5 runs: from 18 s (18 atoms, 500 k-points) to 25 s (36 atoms, 54 k-points, spin-polarised, light settings) on 16 vCPUs (Intel Xeon), summing to 1.7 min.", "r²SCAN relaxation (18 atoms, 256 k-points, 6 steps): 13 s on 16 vCPUs (Intel Xeon).", "r²SCAN single point with band energies, 2 runs (18 atoms, 256 k-points): 7 s (bands at 144 k-points) and 12 s (bands at 21 k-points) on 16 vCPUs.", "r²SCAN single point with band energies (18 atoms, 256 k-points, bands at 12 k-points): 20 s on 4 vCPUs (Intel Xeon).", "Together these used 47 vCPU-minutes."]}}